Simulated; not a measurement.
{"formula": "V4C3", "space_group": "Cmmm", "property": "surface energy and work function", "of": {"face": "(2 0 1)", "termination": "V4C3, with V4C3 at 2.05 Å beneath it as cut"}, "method": {"name": "r²SCAN on a slab", "program": "dft", "known_error": "In our r²SCAN tests, work functions were 0.2 eV too low on average and up to 0.7 (37 faces of 16 crystals), and five elements' mean surface energies within 21% of measurement; compounds' are untested."}, "notes": ["The surface stress is rough: in our test on one face of a metal, it went from 0.8 to 1.9 N/m with the mesh and the thickness.", "The cut breaks 47.4 V–V (2.78 to 2.97 Å) and 17.8 V–C (2.01 to 2.05 Å) bonds per nm², for the two new faces together.", "The slab is bare and stoichiometric. A learned potential (PET-OMat) chose its cut and starting positions, from which r²SCAN relaxed it. A reconstruction may have been missed, and no other thickness was tried."], "values": {"surface_energy_J_per_m2": 1.82, "work_function_eV": 4.25, "tensile_surface_stress_averaged_over_directions_N_per_m": 3.6, "outer_atoms_move_out_from_slab_middle_A": {"V": {"least": -0.23, "greatest": -0.07}, "C": 0.11}}, "structure": {"cell": {"a": 5.757, "b": 8.237, "c": 2.911}, "sites": [["V", "4g", 0.2581, 0, 0], ["V", "4j", 0, 0.2578, 0.5], ["C", "2c", 0.5, 0, 0.5], ["C", "4e", 0.25, 0.25, 0]], "relaxed_in": "r²SCAN", "starting_structure": "a calculated one from the Alexandria database", "slab": {"atoms": 35, "thickness_A": 10.2, "surface_cell": {"a": 5.81, "b": 5.81, "gamma": 90.3}}}, "ground_state": {"method": "r²SCAN", "program": "dft", "energy_above_hull_meV_per_atom": 64, "magnetic_order": "none"}, "run_times": {"this_property": ["The learned potential PET-OMat, first guess at the structure, which DFT may not use (7 atoms): 10 s on 4 vCPUs (AMD EPYC).", "The learned potential PET-OMat, screening and relaxations of candidate slabs, 3 runs (at most 112 atoms): from 41 s (1 face) to 2.8 min (13 faces) on 16 vCPUs, summing to 4.7 min.", "r²SCAN relaxation in a fixed cell, 3 runs (cell with vacuum): from 29 s (21 atoms, 104 k-points, 5 steps) to 37 s (42 atoms, 56 k-points, 5 steps) on 16 vCPUs (AMD EPYC), summing to 96 s.", "r²SCAN single point, 4 runs: from 13 s (7 atoms, 2,926 k-points) to 46 s (42 atoms, 110 k-points, cell with vacuum) on 16 vCPUs (AMD EPYC), summing to 2.1 min.", "r²SCAN single point, 3 runs: from 29 s (7 atoms, 3,040 k-points) to 84 s (7 atoms, 3,200 k-points) on 4 vCPUs, summing to 3.1 min.", "r²SCAN single point (14 atoms, 1,540 k-points): 18 s on 16 vCPUs (AMD EPYC).", "r²SCAN relaxation in a fixed cell (28 atoms, 91 k-points, cell with vacuum, 5 steps): 27 s on 16 vCPUs (AMD EPYC).", "Together these used 2.7 vCPU-hours.", "These runs were for 4 cuts of its faces together."]}}